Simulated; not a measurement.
{"formula": "Fe2Co", "space_group": "I4/mmm", "property": "magnetocrystalline anisotropy and orbital moments", "method": {"name": "r²SCAN with spin–orbit coupling, in the projected form, by second variation, summed by tetrahedra", "program": "dft", "known_error": "On 20 ferromagnetic metals in our tests, given their measured structures and orders, it had the measured easy direction for 16 and the anisotropy constant within a factor of two for 10, but another order can reverse its sign. r²SCAN has no unique form for spins that can tilt. On 60 random magnets with small cells, in the DFT code but with smearing, older PAW data and coarser k-meshes, the spin–orbit part in its multicollinear form, which we trust less, differed from the projected form's by a median of 21%, and had the other sign for 6. In the projected form, second variation came within 10% of self-consistent runs for 56 of the 58 of those that had both."}, "notes": ["The anisotropy is for 0 K, and includes the dipolar energy. We haven't tested the orbital moments against measurements.", "The remaining notes are on the crystal's structure and ground state.", "r²SCAN can give a metal moments that are too large, or that the real one lacks, and can choose the wrong order."], "caution": "Some of these results are doubtful; see the notes after them.", "structure": {"cell": {"a": 2.833, "c": 8.612}, "sites": [["Fe", "4e", 0, 0, 0.3367], ["Co", "2a", 0, 0, 0]], "relaxed_in": "r²SCAN", "starting_structure": "a calculated one from the Alexandria database"}, "values": {"anisotropy_constant_MJ_per_m3": -0.038, "anisotropy_energy_meV_per_magnetic_atom": -0.0027, "easy_plane_at_right_angles_to": "c", "direction_is_clear_of_the_k_point_error": false, "spin_magnetisation_T": 2.5, "orbital_moments_μB": {"spins along c": {"Fe": 0.053, "Co": 0.067}, "spins along a": {"Fe": 0.052, "Co": 0.068}}}, "measured": ["Measured on Fe2Co (phase not stated): saturation magnetisation 2.43 T (298 K, saturation induction, approximate composition)."], "ground_state": {"method": "r²SCAN", "program": "dft", "energy_above_hull_meV_per_atom": 0, "magnetic_order": "ferromagnetic"}, "notes_on_the_results": {"notes": ["Spin–orbit coupling is added to the collinear state by second variation. In r²SCAN the spin moments within atomic spheres are Fe 2.93, Co 1.94 μB. The magnetic atoms are taken to be those of Fe and Co.", "The spins come out lying in the plane at right angles to c. Along c they cost 0.0027 meV per magnetic atom more, so K = −0.0376 MJ/m³, to within about 0.0265 from the k-points and how they are summed. K is too near its error, so which direction is easier isn't settled.", "In meV per magnetic atom, the energy along a less that along c is made of −0.0032 from spin–orbit coupling in second variation with smearing, +0.0011 from removing the smearing and −0.0007 from the dipolar fields between the atoms (without a sample's shape). Half the change in each element's spin–orbit energy is Fe +0.0049, Co −0.0074. That splits what two elements cause together equally between them, and would add up to the first part if second order were exact.", "Orbital moments are means over a site's atoms, projected on orthogonalised (Löwdin) atomic orbitals, in second variation, and positive where parallel to the atom's spin.", "The anisotropy field 2|K|/M would be 0.0378 T, but no field, magnetic hardness or energy product is given as a value, since K's sign isn't settled.", "The elements' parts nearly cancel, so second variation may be far off a self-consistent result.", "The dipolar part is summed over the spin density of the run without spin–orbit coupling. It leaves out each atom's field on itself, taking an atom to be all the points that lie nearest to it. With touching spheres as the atoms, it would be −0.0006 meV per magnetic atom, in place of −0.0007.", "In its projected form, r²SCAN sees the spin density only along the direction that is being tested, so a tilt of the spins away from that direction has no exchange field.", "The finest k-mesh has 9,000 points. The directions' energies are summed on it by tetrahedra, which have no smearing but converge more slowly with the k-mesh. The density, the spin and orbital moments and the elements' shares have a Gaussian smearing of 0.1 eV. The PAW data and the cutoff, of 561 eV, are the defaults of the DFT code."]}, "run_times": {"this_property": ["r²SCAN single point (3 atoms, 1,125 k-points, spin-polarised): 5 s on 4 vCPUs (Intel Xeon).", "NumPy and SciPy, dipolar sum over the spin density: 1 s on 4 vCPUs (Intel Xeon).", "r²SCAN single point with force-theorem magnetic anisotropy, continued from the converged state (3 atoms, 1,125 k-points, 9,000-point k-mesh for the non-self-consistent bands, spin-polarised): 39 s on 4 vCPUs (Intel Xeon).", "Together these used 3.0 vCPU-minutes."]}}